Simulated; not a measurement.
{"formula": "V2O2(AsO4)", "space_group": "P2_12_12_1", "property": "band gap", "method": {"name": "HSE06, without phonons or spin–orbit coupling", "program": "dft", "known_error": "In our tests on seven magnetic oxides of Ti or V, HSE06's gap was 0.9 to 2.2 eV wider than the measured one."}, "notes": ["HSE06's band edges were sought on its k-mesh, at points where the ground state's bands lie at or near their edges, and where its own levels pointed to a narrower gap. So a place that symmetry doesn't fix is usually taken from those bands, and is only rough.", "HSE06 can hold up moments and open a false gap in a compound that is really a metal, as many with one d electron or a mixed valence are.", "Coordinates of k are in the reciprocal axes of the conventional cell.", "The remaining notes are on the crystal's structure and ground state.", "r²SCAN+U can choose the wrong magnetic order, or give one to a crystal that really has none."], "caution": "The crystal's structure or ground state is in some doubt; see the notes after the results.", "structure": {"cell": {"a": 4.758, "b": 8.849, "c": 9.468}, "sites": [["V", "4a", 0.1021, 0.1668, 0.3929], ["V", "4a", 0.1156, 0.5079, 0.4044], ["As", "4a", 0.1118, 0.1593, 0.8085], ["O", "4a", 0.0828, 0.1557, 0.9838], ["O", "4a", 0.0868, 0.8376, 0.0177], ["O", "4a", 0.1052, 0.5147, 0.0064], ["O", "4a", 0.2071, 0.6626, 0.7727], ["O", "4a", 0.214, 0.6779, 0.2646], ["O", "4a", 0.2158, 0.9989, 0.2519]], "relaxed_in": "r²SCAN+U (U = 1 eV on V)", "starting_structure": "a calculated one from the Materials Project"}, "values": {"band_gap_eV": 2.34, "gap_type": "direct", "valence_top_at": "near k = (0.2, 0, 0)", "conduction_bottom_at": "near k = (0.2, 0, 0)", "least_direct_gap_eV": 2.34, "sizes_of_the_largest_moments_within_atomic_spheres_μB": {"V": 1.46, "O": 0.14}}, "ground_state": {"method": "r²SCAN+U", "program": "dft", "energy_above_hull_meV_per_atom": 0, "band_gap_eV": 0.88, "magnetic_order": "ferromagnetic", "kind_of_order_is_decided_in_this_method": false}, "notes_on_the_results": {"notes": ["Both edges belong to the majority spin.", "The remaining notes are on the crystal's structure and ground state.", "The magnetic order is undecided, since the lowest states are too close to rank with confidence."]}, "run_times": {"this_property": ["HSE06 single point with band energies (36 atoms, 45 k-points, bands at 8 k-points, spin-polarised): 3.6 min on 32 vCPUs (AMD EPYC)."]}}